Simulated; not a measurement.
{"formula": "Li2PtSi3", "space_group": "P6_3/mmc", "property": "relaxed structure and formation energy", "method": {"name": "r²SCAN", "program": "dft", "known_error": "On alloys and other crystals with few anions or none in our tests, it missed measured formation enthalpies by 0.05 eV per atom and volumes by 1.5% on average. Its competing phases and elements may have used any of our builds. Put on one zero, their energies agreed within 0.13 meV per atom in nine of ten, but about one magnetic run in fifty ended in another state."}, "notes": ["A learned potential took the relaxation's first steps, and DFT finished it. No distortion of lower symmetry was looked for, except any that an order of spins or orbitals brings, so the crystal may be unstable against one.", "The values with spin–orbit coupling rest on a further run, with no atom moved. All the others leave it out.", "The hull is built from a list of measured and predicted phases of these elements, in the same method. Most of those were relaxed by a learned potential and then loosely by DFT, which in a few left the potential's cell as it was.", "In our tests the cohesive energies of 22 transition metals missed by 0.4 eV per atom on average, and a compound carries its elements' errors in proportion.", "The states at the Fermi level are averaged over about 0.1 eV.", "The formation energy is relative to bcc Li, fcc Pt and diamond Si.", "Our list of phases has no other structure of this formula, so none was compared."], "structure": {"cell": {"a": 5.054, "c": 7.799}, "sites": [["Li", "4f", "1/3", "2/3", 0.0658], ["Pt", "2a", 0, 0, 0], ["Si", "6h", 0.8237, 0.6474, 0.25]], "relaxed_in": "r²SCAN", "before_relaxation": {"source": "a calculated one from the Open Quantum Materials Database", "space_group": "P6_3/mmc", "cell": {"a": 5.069, "c": 7.838}, "sites": [["Li", "4f", "1/3", "2/3", 0.0663], ["Pt", "2a", 0, 0, 0], ["Si", "6h", 0.8236, 0.6472, 0.25]]}}, "values": {"formation_energy_eV_per_atom": -0.526, "energy_above_hull_meV_per_atom": 0, "cohesive_energy_eV_per_atom": 4.33, "band_gap_eV": 0.0, "states_at_fermi_level_per_eV_per_atom": 0.03, "unenhanced_sommerfeld_coefficient_mJ_per_K2_per_mol_of_atoms": 0.08, "density_g_per_cm3": 5.64, "volume_Å3_per_atom": 14.38, "magnetic_order": "none", "formation_energy_with_spin_orbit_eV_per_atom": -0.522, "band_gap_with_spin_orbit_eV": 0.0, "states_at_fermi_level_with_spin_orbit_per_eV_per_atom": 0.04, "dimensions_of_bonding": 3, "is_polar": false, "nearest_neighbours_Å": {"Si–Si": 2.38, "Pt–Si": 2.49, "Li–Si": 2.82}, "neighbours": {"Li": "9 Si (3 at 2.82 and 6 at 2.91 Å), 4 Li (1 at 2.87 and 3 at 3.09 Å) and 3 Pt at 2.96 Å", "Pt": "6 Si at 2.49 Å and 6 Li at 2.96 Å", "Si": "4 Si (2 at 2.38 and 2 at 2.67 Å), 2 Pt at 2.49 Å and 6 Li (2 at 2.82 and 4 at 2.91 Å)"}, "shortest_distances_of_other_pairs_Å": {"Pt–Pt": 3.9}, "lowest_mixture_of_other_formulas": [{"formula": "Li2PtSi", "space_group": "P4_2/mmc", "share_of_atoms": 0.667, "formation_energy_eV_per_atom": -0.719, "structure_is_from": "our own calculations"}, {"formula": "Si", "share_of_atoms": 0.333}], "energy_above_that_mixture_meV_per_atom": -47}, "notes_on_the_results": {"notes": ["The relaxed crystal is itself among the listed phases, one from OQMD.", "No moments survive from a start with parallel spins.", "It has no gap, as the valence and conduction bands overlap, by at least 0.22 eV.", "With spin–orbit coupling it has no gap, as the valence and conduction bands overlap by at least 0.13 eV. Without it there is none, as they overlap by at least 0.22 eV. The two overlaps come from different k-points, so a change in them needn't all be the coupling's."]}, "run_times": {"relaxation_and_ground_state": ["The learned potential PET-MAD, first guess at the structure, which DFT may not use (12 atoms): 11 s on 4 vCPUs (AMD EPYC).", "r²SCAN single point, 4 runs (12 atoms): from 9 s (75 k-points, spin-polarised) to 15 s (700 k-points) on 4 vCPUs (Intel Xeon), summing to 45 s.", "r²SCAN relaxation (12 atoms, 144 k-points, 5 steps): 15 s on 4 vCPUs (Intel Xeon).", "r²SCAN relaxation (12 atoms, 320 k-points, 4 steps): 5 s on 16 vCPUs (Intel Xeon).", "r²SCAN single point with band energies, 2 runs (12 atoms, 320 k-points): 7 s (bands at 129 k-points) and 8 s (bands at 328 k-points) on 16 vCPUs (Intel Xeon).", "r²SCAN single point with band energies, 2 runs (12 atoms, 320 k-points): 13 s (bands at 10 k-points) and 15 s (bands at 19 k-points) on 4 vCPUs (Intel Xeon).", "r²SCAN single point with density of states (12 atoms, 144 k-points, 1,152-point k-mesh for the density of states): 12 s on 4 vCPUs (Intel Xeon).", "r²SCAN+SOC single point with density of states (12 atoms, 144 k-points, 1,152-point k-mesh for the density of states): 40 s on 16 vCPUs (Intel Xeon).", "r²SCAN+SOC single point with band energies (12 atoms, 144 k-points, bands at 11 k-points): 3 s on 16 vCPUs (AMD EPYC).", "Together these used 24 vCPU-minutes."]}}